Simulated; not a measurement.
{"formula": "Sc6InGa5", "space_group": "Immm", "property": "plasma frequency and Fermi velocity", "method": {"name": "r²SCAN", "program": "The DFT code and BoltzTraP2 26.3.1", "known_error": "In our tests on 28 metals, its plasma frequencies missed the measured ones by 13% in the median and were mostly too high, most of all in the magnets Fe and FeSn, at 1.7 and 2.6 times the measured."}, "notes": ["BoltzTraP2 interpolated the bands from 2800 irreducible k-points. The sums over the Fermi surface are at 300 K, without spin–orbit coupling. The plasma frequency is Drude's, unscreened. All electrons are taken to have one mean free path λ, which isn't calculated. Correlations that make electrons heavier are left out."], "structure": {"cell": {"a": 4.77, "b": 6.773, "c": 14.304}, "sites": [["Sc", "4g", 0, 0.2617, 0], ["Sc", "8l", 0, 0.2446, 0.3291], ["In", "2b", 0, 0.5, 0.5], ["Ga", "2c", 0.5, 0.5, 0], ["Ga", "4i", 0, 0, 0.1609], ["Ga", "4j", 0.5, 0, 0.3325]], "relaxed_in": "r²SCAN", "starting_structure": "a calculated one from the Alexandria database"}, "values": {"plasma_frequency_eV": 3.45, "rms_fermi_velocity_1e5_m_per_s": 4.55, "resistivity_times_mean_free_path_1e-16_ohm_m2": 21.6, "lowest_plasma_frequency_eV": 3.22, "highest_plasma_frequency_eV": 3.58, "resistivity_times_mean_free_path_along_best_axis_1e-16_ohm_m2": 20.6, "resistivity_times_mean_free_path_along_worst_axis_1e-16_ohm_m2": 23.9}, "ground_state": {"method": "r²SCAN", "program": "dft", "energy_above_hull_meV_per_atom": 64, "magnetic_order": "none"}, "notes_on_the_results": {"notes": ["The plasma frequency is 3.58 eV along b, 3.55 along a and 3.22 along c, with a root mean square of 3.45. On their own k-mesh, these sums have 0.42 states per eV and atom at the Fermi level.", "The resistivity times λ is 20.6 × 10⁻¹⁶ Ω m² along b, 20.7 along a and 23.9 along c, with a harmonic mean of 21.6."]}, "run_times": {"this_property": ["r²SCAN single point with band energies, 10 runs (12 atoms, 192 k-points): from 10 s (bands at 65 k-points) to 51 s (bands at 1,400 k-points) on 16 vCPUs (AMD EPYC), summing to 4.8 min.", "BoltzTraP2, band interpolation and Boltzmann transport, 5 runs (12 atoms, 8 bands): from 5 s (65 irreducible k-points) to 48 s (2,800 irreducible k-points) on 4 vCPUs (AMD EPYC), summing to 75 s.", "Together these used 82 vCPU-minutes."]}}